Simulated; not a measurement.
{"formula": "C2H12Br4HgN2O", "space_group": "P2_1/m", "property": "band gap", "method": {"name": "HSE06, without phonons or spin–orbit coupling, but for the values that name the coupling", "program": "dft", "known_error": ""}, "notes": ["HSE06's band edges were sought on its k-mesh, at points where the ground state's bands lie at or near their edges, and where its own levels pointed to a narrower gap. So a place that symmetry doesn't fix is usually taken from those bands, and is only rough.", "The change that spin–orbit coupling makes to the gap is from HSE06 made self-consistent with it.", "Coordinates of k are in the reciprocal axes of the conventional cell."], "structure": {"cell": {"a": 6.452, "b": 11.004, "c": 8.254, "beta": 105.39}, "sites": [["N", "4f", 0.1923, 0.0431, 0.2056], ["H", "4f", 0.0611, 0.6816, 0.6105], ["H", "4f", 0.1313, 0.1252, 0.2302], ["H", "4f", 0.1496, 0.5231, 0.2791], ["H", "4f", 0.1674, 0.0834, 0.954], ["H", "4f", 0.2069, 0.5726, 0.0079], ["H", "4f", 0.3581, 0.0488, 0.244], ["Hg", "2e", 0.411, 0.25, 0.7335], ["C", "4f", 0.1203, 0.0098, 0.0248], ["O", "2e", 1.0049, 0.25, 0.3482], ["Br", "2e", 0.4967, 0.25, 0.0691], ["Br", "2e", 0.8237, 0.25, 0.6983], ["Br", "4f", 0.2844, 0.0305, 0.6343]], "relaxed_in": "r²SCAN+rVV10", "starting_structure": "a measured one from the Crystallography Open Database"}, "values": {"band_gap_eV": 3.57, "gap_type": "indirect, but nearly direct", "valence_top_at": "near k = (0.33, 0, −0.33)", "conduction_bottom_at": "Γ", "least_direct_gap_eV": 3.59, "least_direct_gap_at": "Γ", "band_gap_with_spin_orbit_eV": 3.48, "gap_type_with_spin_orbit": "direct, or nearly so", "least_direct_gap_with_spin_orbit_eV": 3.48}, "ground_state": {"method": "r²SCAN+rVV10", "program": "dft", "energy_above_hull_meV_per_atom": 71, "band_gap_eV": 2.8, "band_gap_with_spin_orbit_eV": 2.73, "magnetic_order": "none"}, "run_times": {"this_property": ["HSE06 single point with band energies (44 atoms, 18 k-points, bands at 6 k-points): 22 s on 32 vCPUs (AMD EPYC).", "HSE06 single point with band energies (44 atoms, 6 k-points, bands at 1 k-point): 13 s on 16 vCPUs (AMD EPYC).", "HSE06+SOC single point with band energies (44 atoms, 6 k-points, bands at 1 k-point): 60 s on 32 vCPUs (Intel Xeon).", "Together these used 47 vCPU-minutes."]}}